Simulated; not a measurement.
{"formula": "FeCu5", "space_group": "Amm2", "property": "plasma frequency and Fermi velocity", "method": {"name": "r²SCAN", "program": "The DFT code and BoltzTraP2 26.3.1", "known_error": "In our tests on 28 metals, its plasma frequencies missed the measured ones by 13% in the median and were mostly too high, most of all in the magnets Fe and FeSn, at 1.7 and 2.6 times the measured."}, "notes": ["BoltzTraP2 interpolated the bands from 648 irreducible k-points. The sums over the Fermi surface are at 300 K, without spin–orbit coupling. The plasma frequency is Drude's, unscreened. All electrons are taken to have one mean free path λ, which isn't calculated. Correlations that make electrons heavier are left out.", "These are the figures of the magnetic order that is given, and can change much with that order.", "The remaining notes are on the crystal's structure and ground state.", "r²SCAN puts the magnetic metals Cr, Fe and Co too low in energy beside many of their compounds, so one that has been made can seem unstable, most of all where that element is among its competing phases.", "r²SCAN can give a metal moments that are too large, or that the real one lacks, and can choose the wrong order."], "structure": {"cell": {"a": 4.189, "b": 2.495, "c": 13.321}, "sites": [["Fe", "2a", 0, 0, 0], ["Cu", "2a", 0, 0, 0.3322], ["Cu", "2a", 0, 0, 0.6674], ["Cu", "2b", 0.5, 0, 0.1082], ["Cu", "2b", 0.5, 0, 0.44], ["Cu", "2b", 0.5, 0, 0.7746]], "relaxed_in": "r²SCAN", "starting_structure": "a calculated one from the Alexandria database"}, "values": {"plasma_frequency_eV": 4.64, "rms_fermi_velocity_1e5_m_per_s": 4.45, "resistivity_times_mean_free_path_1e-16_ohm_m2": 11.4, "lowest_plasma_frequency_eV": 3.09, "highest_plasma_frequency_eV": 5.74, "resistivity_times_mean_free_path_along_best_axis_1e-16_ohm_m2": 7.47, "resistivity_times_mean_free_path_along_worst_axis_1e-16_ohm_m2": 23.0}, "ground_state": {"method": "r²SCAN", "program": "dft", "energy_above_hull_meV_per_atom": 98, "magnetic_order": "antiferromagnetic"}, "notes_on_the_results": {"notes": ["The plasma frequency is 5.74 eV along b, 4.70 along a and 3.09 along c, with a root mean square of 4.64. On their own k-mesh, these sums have 0.48 states per eV and atom at the Fermi level.", "The resistivity times λ is 7.47 × 10⁻¹⁶ Ω m² along b, 11.8 along a and 23.0 along c, with a harmonic mean of 11.4."]}, "run_times": {"this_property": ["r²SCAN single point with band energies, 6 runs (12 atoms, 640 k-points, spin-polarised): from 63 s (bands at 320 k-points) to 2.0 min (bands at 324 k-points) on 16 vCPUs (Intel Xeon), summing to 9.7 min.", "BoltzTraP2, band interpolation and Boltzmann transport, 3 runs (12 atoms, 22 bands): from 6 s (110 irreducible k-points) to 10 s (648 irreducible k-points) on 4 vCPUs (AMD EPYC), summing to 23 s.", "Together these used 2.6 vCPU-hours."]}}